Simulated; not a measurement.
{"material": "amorphous SiO₂/largely crystalline HfO₂ with an oxide layer of 50% Ce and 50% Cs, at 3.6×10¹⁴ cations/cm²", "family": "thinner and thicker dipole layers between amorphous silica and largely crystalline hafnia", "design": {"dopant": "Ce", "codopant": "Cs", "share": 50, "cations": 4}, "added_cations_1e14_per_cm2": {"Ce": 1.81, "Cs": 1.81}, "method": "Learned potentials made this structure. NEP89 quenched the two films, and PET-MAD relaxed them, and then, with every mass set to 25 u, melted the middle of the stack at 5000 K, held it at 3200 K for 4.5 ps, cooled it to 1400 K in 9 ps and then to 100 K, and relaxed it. r²SCAN at 500 eV (PAW, Γ point, dipole correction) then relaxed it for up to 12 steps, towards 0.12 eV/Å. Atoms tagged 0 stayed where the potentials put them, and those tagged 2 moved as one body. The undoped stacks' and crystalline oxides' values were calculated beforehand in the DFT code, with the same PAW files. A threshold shift is the vacuum step of a blank, which is the same stack with a layer of HfO₂, less this stack's. The blank's layer has as many cations as this one. What HSE06 adds to the blank is taken from a blank with eight. No cell was tested for whether bonds still join the silica to the hafnia.", "check_against_measurements": "At this dose the method failed its check. With La, Al and Y, mean shifts from the blank were 0.165 V off, where predicting no shift gives 0.166, though the three came out in the measured order. From the stack with no layer, which wasn't the check's zero, they were 0.05 V off. The measured values were interpolated or scaled from other doses, and the other elements and quantities are unchecked at this one. No measured shift was compared for Ce. No measured shift was compared for Cs.", "limits": "There is no silicon channel, gate metal or fixed charge, and the layer was put at the interface by hand. The potentials have no explicit long-range electrostatics. PET-MAD's energies favour large dipoles more than r²SCAN's do, so it probably exaggerates differences between layers. The slab's free faces can set its gap. The melt's height is fixed by an assumed volume for each oxide, which the added thickness mostly repeats.", "note": "This is one small glass. Its step scatters from glass to glass by 0.6 to 1.2 V, depending on the layer, so only the mean of many is a prediction. A state's shares are as the DFT code divides it among the atoms, and another division would give other shares.", "zero_of_the_shifts": "The blank only adds HfO₂ to HfO₂, which should shift nothing, yet its vacuum step lies 0.21 ± 0.05 V from that of the stack with no layer, for an unknown cause. So the zero of these shifts is unsure by about that much, and those from the blank were mostly more negative than the measured ones.", "threshold_shift_of_all_cells_V": {"mean": -0.886, "standard_error": 0.075, "cells": 119, "mean_from_the_stack_with_no_layer": -0.658}, "r2SCAN": {"vacuum_step_hafnia_less_silica_eV": -0.142, "slab_gap_eV": 1.531, "highest_filled_state_shares": {"O": 0.9, "Si": 0.06, "Hf": 0.0, "Ce": 0.0, "Cs": 0.04}, "lowest_empty_state_shares": {"O": 0.03, "Si": 0.0, "Hf": 0.0, "Ce": 0.97, "Cs": 0.0}, "threshold_shift_V": -1.128, "largest_force_left_eV_per_angstrom": 0.082, "dopants": {"Ce": {"effective_coordination_number": 5.24, "oxygen_bond_angstrom": 2.232, "share_of_its_oxygens_on_Si": 0.09, "share_of_its_oxygens_on_Hf": 0.91}, "Cs": {"effective_coordination_number": 6.29, "oxygen_bond_angstrom": 3.125, "share_of_its_oxygens_on_Si": 0.5, "share_of_its_oxygens_on_Hf": 0.5}}, "Si_O_Si_bridges": 46, "oxygens_on_one_Si": 4, "O_O_bonds": 0}, "structure_from_the_learned_potentials": {"cell_angstrom": [10.5, 10.5, 28.0], "elements": "O O Si Si O O O O O Si O O O Si Si Si O O Si O Si O O Si O Si O Si O O O O O O O Si Si O Si O Si Si Si O O O Si Si O Si O O O O Si O O Si O O O O O O Si O O O O O Si O Hf O O O O Hf Hf Hf O O O O O Hf O Hf O Hf O O O O Hf Hf O O Hf O O O Hf Hf Hf O O O O Hf O O Hf O O Hf Hf O O O O O O O O Hf O Hf O O O O Hf O O O Hf Hf O Hf O O Hf O Ce O Ce O O Cs O Cs O", "tags": "010111000101001111101011001110110110000000100001010000011011101101010011221212221111212121112222121211121222112221121122122111121112122122211212111111111", "positions_angstrom": [[4.548, 9.423, 6.145], [9.809, 3.396, 9.275], [1.286, 8.733, 8.754], [0.692, 2.581, 9.59], [3.652, 2.053, 13.275], [3.291, 0.566, 10.222], [8.358, 1.677, 8.315], [8.595, 7.397, 7.609], [8.01, 4.345, 7.42], [4.335, 6.361, 10.149], [7.079, 8.586, 5.656], [0.807, 1.524, 10.817], [4.397, 6.359, 8.532], [4.321, 5.8, 7.036], [5.756, 7.943, 12.255], [2.382, 1.117, 13.81], [8.919, 8.55, 9.983], [7.928, 4.707, 11.82], [9.23, 5.656, 11.328], [0.946, 1.65, 8.297], [9.366, 7.333, 9.023], [2.76, 8.645, 8.067], [5.88, 1.248, 9.539], [4.002, 3.265, 12.291], [8.089, 6.135, 5.429], [7.242, 4.876, 6.076], [7.09, 8.715, 11.808], [4.287, 1.68, 9.633], [5.039, 8.712, 13.454], [6.336, 0.711, 5.173], [4.792, 7.709, 10.937], [2.768, 6.08, 10.538], [6.229, 2.314, 7.213], [6.195, 6.452, 12.838], [2.737, 4.277, 12.302], [0.662, 1.818, 6.686], [0.393, 9.435, 6.079], [3.767, 2.085, 8.147], [6.037, 2.273, 5.615], [2.039, 2.406, 6.111], [8.977, 3.139, 7.884], [6.831, 1.205, 8.213], [1.862, 0.259, 10.978], [0.237, 0.528, 5.78], [6.647, 10.227, 7.592], [4.456, 2.57, 5.474], [3.451, 2.866, 6.73], [8.743, 8.594, 11.635], [1.895, 8.942, 5.638], [1.832, 4.859, 11.066], [9.952, 2.892, 6.602], [6.951, 3.549, 5.104], [3.434, 4.455, 7.012], [9.718, 8.455, 5.486], [8.378, 7.651, 6.021], [4.309, 2.829, 10.768], [1.77, 3.756, 9.868], [3.227, 8.516, 6.493], [9.472, 9.739, 12.376], [0.277, 5.115, 11.544], [2.132, 0.083, 12.558], [3.613, 6.975, 6.165], [5.493, 3.853, 12.851], [5.449, 5.248, 10.66], [6.135, 9.835, 6.095], [8.955, 5.943, 9.76], [0.512, 7.299, 8.931], [9.12, 7.042, 12.152], [0.296, 9.447, 7.692], [5.799, 5.492, 6.469], [6.326, 5.066, 12.026], [1.339, 9.448, 10.196], [1.557, 0.147, 21.367], [5.392, 8.901, 20.888], [9.755, 4.486, 16.818], [0.188, 0.151, 22.84], [1.331, 7.18, 19.25], [9.394, 1.896, 22.467], [1.556, 7.147, 21.366], [9.394, 8.895, 22.47], [1.08, 1.996, 14.143], [0.931, 1.732, 17.017], [8.568, 8.821, 17.383], [8.626, 0.365, 15.448], [5.437, 7.15, 22.846], [0.072, 5.293, 18.648], [8.249, 0.146, 22.895], [5.574, 5.468, 18.73], [2.669, 1.897, 21.083], [7.996, 3.785, 17.498], [6.326, 2.163, 17.121], [3.63, 1.484, 17.764], [0.189, 7.15, 22.84], [8.248, 3.647, 22.894], [4.141, 8.896, 22.471], [6.805, 7.147, 21.372], [0.944, 8.914, 17.266], [0.141, 5.403, 20.882], [4.65, 9.594, 15.166], [7.917, 1.897, 21.084], [4.277, 6.902, 18.211], [1.324, 0.345, 19.227], [7.798, 0.057, 17.353], [1.556, 3.647, 21.366], [5.34, 8.767, 18.687], [8.248, 7.146, 22.896], [5.437, 0.149, 22.844], [7.918, 5.398, 21.083], [3.325, 8.3, 15.898], [5.22, 2.094, 18.799], [7.919, 8.896, 21.084], [5.437, 3.649, 22.846], [4.141, 5.396, 22.472], [6.313, 0.165, 19.095], [7.753, 3.269, 15.192], [4.142, 1.896, 22.473], [10.049, 8.648, 18.758], [1.358, 3.534, 19.131], [0.142, 8.901, 20.883], [5.391, 5.402, 20.888], [5.911, 9.398, 16.798], [0.188, 3.648, 22.838], [2.996, 3.648, 22.894], [6.66, 5.218, 17.123], [6.639, 3.627, 19.262], [10.326, 1.885, 18.845], [5.664, 0.834, 14.699], [6.806, 0.146, 21.372], [9.209, 0.106, 18.983], [4.097, 3.578, 15.694], [6.536, 7.219, 19.294], [2.997, 0.147, 22.894], [2.484, 7.454, 17.506], [0.141, 1.902, 20.881], [2.67, 8.897, 21.08], [3.442, 9.297, 18.405], [9.393, 5.397, 22.468], [6.805, 3.647, 21.372], [5.39, 1.902, 20.888], [5.817, 2.664, 15.234], [2.904, 0.324, 15.147], [2.996, 7.147, 22.893], [2.179, 0.077, 17.444], [2.669, 5.397, 21.082], [2.596, 3.555, 17.142], [1.716, 5.596, 17.192], [9.714, 2.033, 15.298], [4.191, 3.906, 18.609], [9.278, 3.704, 19.149], [7.754, 1.336, 12.081], [9.336, 6.792, 18.727], [8.584, 6.964, 15.258], [8.841, 1.903, 17.386]]}, "structure_after_r2SCAN": {"cell_angstrom": [10.5, 10.5, 28.0], "elements": "O O Si Si O O O O O Si O O O Si Si Si O O Si O Si O O Si O Si O Si O O O O O O O Si Si O Si O Si Si Si O O O Si Si O Si O O O O Si O O Si O O O O O O Si O O O O O Si O Hf O O O O Hf Hf Hf O O O O O Hf O Hf O Hf O O O O Hf Hf O O Hf O O O Hf Hf Hf O O O O Hf O O Hf O O Hf Hf O O O O O O O O Hf O Hf O O O O Hf O O O Hf Hf O Hf O O Hf O Ce O Ce O O Cs O Cs O", "tags": "010111000101001111101011001110110110000000100001010000011011101101010011221212221111212121112222121211121222112221121122122111121112122122211212111111111", "positions_angstrom": [[4.548, 9.423, 6.145], [9.808, 3.409, 9.266], [1.286, 8.733, 8.754], [0.692, 2.598, 9.583], [3.633, 2.092, 13.101], [3.297, 0.629, 10.262], [8.358, 1.677, 8.315], [8.595, 7.397, 7.609], [8.01, 4.345, 7.42], [4.312, 6.436, 10.14], [7.079, 8.586, 5.656], [0.809, 1.551, 10.808], [4.397, 6.359, 8.532], [4.321, 5.8, 7.036], [5.77, 8.072, 12.174], [2.353, 1.241, 13.716], [8.976, 8.61, 9.901], [7.913, 4.804, 11.829], [9.225, 5.714, 11.315], [0.946, 1.65, 8.297], [9.375, 7.343, 9.007], [2.76, 8.645, 8.067], [5.877, 1.253, 9.534], [4.007, 3.353, 12.212], [8.089, 6.135, 5.429], [7.242, 4.876, 6.076], [7.116, 8.735, 11.61], [4.296, 1.718, 9.636], [5.2, 9.008, 13.329], [6.336, 0.711, 5.173], [4.734, 7.801, 10.916], [2.736, 6.146, 10.489], [6.229, 2.314, 7.213], [6.166, 6.588, 12.815], [2.749, 4.367, 12.253], [0.662, 1.818, 6.686], [0.393, 9.435, 6.079], [3.767, 2.085, 8.147], [6.037, 2.273, 5.615], [2.039, 2.406, 6.111], [8.977, 3.139, 7.884], [6.831, 1.205, 8.213], [1.857, 0.284, 10.98], [0.237, 0.528, 5.78], [6.647, 10.227, 7.592], [4.456, 2.57, 5.474], [3.451, 2.866, 6.73], [8.768, 8.657, 11.537], [1.895, 8.942, 5.638], [1.818, 4.915, 11.026], [9.952, 2.892, 6.602], [6.951, 3.549, 5.104], [3.434, 4.455, 7.012], [9.718, 8.455, 5.486], [8.378, 7.651, 6.021], [4.341, 2.945, 10.685], [1.755, 3.792, 9.847], [3.227, 8.516, 6.493], [9.477, 9.803, 12.286], [0.262, 5.139, 11.53], [2.09, 0.097, 12.563], [3.613, 6.975, 6.165], [5.483, 3.956, 12.811], [5.446, 5.356, 10.66], [6.135, 9.835, 6.095], [8.936, 5.969, 9.746], [0.512, 7.299, 8.931], [9.158, 7.124, 12.085], [0.296, 9.447, 7.692], [5.799, 5.492, 6.469], [6.318, 5.19, 12.023], [1.363, 9.471, 10.18], [1.633, 0.621, 21.161], [5.468, 9.375, 20.682], [9.843, 4.804, 16.531], [0.264, 0.625, 22.634], [1.39, 7.649, 19.038], [9.47, 2.37, 22.261], [1.632, 7.621, 21.16], [9.47, 9.369, 22.264], [1.096, 2.185, 13.982], [0.989, 2.224, 16.835], [8.778, 9.333, 17.065], [8.673, 0.977, 15.222], [5.513, 7.624, 22.64], [0.163, 5.771, 18.453], [8.325, 0.62, 22.689], [5.642, 5.946, 18.543], [2.745, 2.371, 20.877], [8.024, 4.246, 17.309], [6.395, 2.619, 16.944], [3.681, 1.964, 17.598], [0.265, 7.624, 22.634], [8.324, 4.121, 22.688], [4.217, 9.37, 22.265], [6.881, 7.621, 21.166], [1.078, 9.359, 17.027], [0.218, 5.877, 20.677], [4.749, 9.87, 15.045], [7.993, 2.371, 20.878], [4.306, 7.368, 18.147], [1.37, 0.79, 19.034], [7.895, 0.511, 17.126], [1.632, 4.121, 21.16], [5.417, 9.221, 18.516], [8.324, 7.62, 22.691], [5.513, 0.623, 22.638], [7.994, 5.872, 20.877], [3.529, 8.427, 15.621], [5.289, 2.557, 18.607], [7.995, 9.37, 20.878], [5.513, 4.123, 22.64], [4.217, 5.87, 22.266], [6.378, 0.628, 18.88], [7.745, 3.74, 14.989], [4.218, 2.37, 22.267], [10.169, 9.116, 18.522], [1.427, 4.003, 18.932], [0.218, 9.375, 20.677], [5.467, 5.876, 20.683], [6.052, 9.755, 16.622], [0.264, 4.122, 22.632], [3.072, 4.122, 22.688], [6.722, 5.701, 16.93], [6.71, 4.096, 19.057], [10.374, 2.355, 18.657], [5.682, 1.173, 14.592], [6.882, 0.62, 21.166], [9.276, 0.554, 18.779], [4.127, 3.936, 15.435], [6.634, 7.69, 19.077], [3.073, 0.621, 22.689], [2.577, 7.891, 17.267], [0.218, 2.376, 20.675], [2.746, 9.371, 20.874], [3.545, 9.77, 18.053], [9.469, 5.871, 22.262], [6.881, 4.121, 21.166], [5.466, 2.376, 20.682], [5.848, 3.024, 15.057], [2.93, 0.54, 15.082], [3.072, 7.621, 22.687], [2.222, 0.567, 17.26], [2.745, 5.871, 20.876], [2.665, 4.002, 16.954], [1.77, 6.041, 16.998], [9.781, 2.675, 15.167], [4.272, 4.375, 18.375], [9.344, 4.211, 18.928], [7.667, 1.318, 12.201], [9.423, 7.258, 18.424], [8.637, 7.366, 15.115], [8.874, 2.369, 17.232]]}, "run_times": ["melt and quench of 2 cells with the learned potential PET-MAD, 64 runs (153 atoms): 3,071 to 5,132 s each on 4 vCPUs (AMD EPYC, Intel Xeon).", "r²SCAN relaxation, 125 runs (153 atoms): 310 to 4,930 s each on 16 vCPUs (AMD EPYC, Intel Xeon).", "HSE06 single point, 4 runs (153 atoms): 398 to 984 s each on 16 vCPUs (AMD EPYC, Intel Xeon).", "r²SCAN relaxation, with no result as it passed its time limit: 21,604 s on 16 vCPUs (AMD EPYC)."]}